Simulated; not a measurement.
{"material": "amorphous Ca₀.₆Be₀.₄O₁ on GaN", "family": "amorphous insulators on GaN and silicon carbide", "design": {"channel": "GaN", "host": "Ca", "guest": "Be", "share": 0.4, "nitrogen": 0}, "what": "one periodic stack of amorphous Ca₀.₆Be₀.₄O₁ and GaN(0001), with two interfaces", "formula": "Be26Ca39Ga120H18N120O74", "method": "Quenched from the melt with the learned potential PET-MAD, and partly relaxed in r²SCAN with the channel's inner planes held. The barriers use this stack's line-up, HSE06 edges for the channel, and dielectric-dependent PBE0 edges for the vibrating glass. The channel is two mirrored halves, whose backs are capped with hydrogen and face each other across a gap.", "check_against_measurements": {"summary": "Barriers for holes were compared with 18 photoemission values from three groups, mostly of simple oxides on GaN. A change of insulator within one group's values was 0.63 eV off, against 1.03 eV for predicting no change, but among the metal oxides alone it was hardly better than predicting no change. Barriers for electrons failed the same check (1.6 eV off, no better than no change), and oxynitrides, the interface's own dipole and the other properties are unchecked.", "properties": {"barrier for holes": {"bar": "missed, with an error in a change of 0.63 eV, where 0.5 was allowed and predicting no change gives 1.03", "least_change_taken_as_resolved": "0.65 eV"}}, "failed": {"barrier for electrons": "an error in a change of 1.63 eV, against a bar of 0.50 and 1.60 for predicting no change"}}, "known_limit": "Against 12 measured cases on GaN and SiC, ten of this method's conduction edges were within about 0.8 eV, as often high as low. MgO's was about 3 eV too low, and that of an oxide of Al and Ti 1.5 eV too high. So a change in the barrier for electrons between insulators was no better than predicting none.", "caveats": ["By our own rule, a cell is partly crystallised if its cations' strongest Bragg peak is over half a perfect crystal's. Glassy ones have 0.15 to 0.4 of it, and some lie between.", "The hybrid's gaps of these glasses can miss those of real films by about 2 eV either way. Silica's is 9.9 eV against a measured 8.9 (Afanas'ev and Stesmans, 2000), and MgO's barriers on GaN are 2.3 eV for holes and 0.1 for electrons, against a measured 1.2 and 2.8 (Supardan and colleagues, 2019)."], "quench_ps": 13.8, "partly_crystallised": false, "strongest_bragg_peak_of_the_cations": 0.194, "barriers_ev": {"electrons": 1.547, "holes": 1.055}, "r2scan_gap_at_one_k_point_ev": 1.899, "largest_force_left_ev_angstrom": 0.103, "structure_from_learned_potential": {"lattice_angstrom": [[9.567, 5.524, 0.0], [-9.567, 5.524, 0.0], [0.0, 0.0, 50.22]], "sites_fractional": [["Ga", 0.0071, 0.5029, 0.5608], ["Ga", 0.1703, 0.8374, 0.558], ["Ga", 0.0026, 0.997, 0.5589], ["Ga", 0.1673, 0.3263, 0.5587], ["Ga", 0.3359, 0.6711, 0.5624], ["Ga", 0.3391, 0.1643, 0.5603], ["Ga", 0.5071, 0.493, 0.5596], ["Ga", 0.6669, 0.8325, 0.5622], ["Ga", 0.5027, 0.9993, 0.5562], ["Ga", 0.6693, 0.3259, 0.5578], ["Ga", 0.8436, 0.6706, 0.5596], ["Ga", 0.8349, 0.1648, 0.5574], ["N", 0.1711, 0.6688, 0.5469], ["N", 0.3361, 0.0008, 0.545], ["N", 0.1715, 0.1628, 0.5464], ["N", 0.3374, 0.4998, 0.549], ["N", 0.5021, 0.8294, 0.5466], ["N", 0.5027, 0.3286, 0.5456], ["N", 0.6708, 0.6659, 0.548], ["N", 0.8348, 0.9956, 0.5468], ["N", 0.6702, 0.164, 0.5439], ["N", 0.837, 0.4991, 0.5473], ["N", 0.0032, 0.834, 0.5451], ["N", 0.0047, 0.3347, 0.5465], ["Ga", 0.1676, 0.6669, 0.5077], ["Ga", 0.3334, 0.0006, 0.5067], ["Ga", 0.1676, 0.1658, 0.5073], ["Ga", 0.3342, 0.5007, 0.5083], ["Ga", 0.5003, 0.8319, 0.5076], ["Ga", 0.4998, 0.3323, 0.507], ["Ga", 0.6675, 0.6671, 0.5081], ["Ga", 0.833, 0.9985, 0.5075], ["Ga", 0.667, 0.1665, 0.506], ["Ga", 0.8342, 0.5002, 0.5077], ["Ga", 0.0003, 0.8334, 0.5067], ["Ga", 0.0006, 0.334, 0.5073], ["N", 0.0, 0.5, 0.4942], ["N", 0.1667, 0.8333, 0.4942], ["N", 0.0, 0.0, 0.4942], ["N", 0.1667, 0.3333, 0.4942], ["N", 0.3333, 0.6667, 0.4942], ["N", 0.3333, 0.1667, 0.4942], ["N", 0.5, 0.5, 0.4942], ["N", 0.6667, 0.8333, 0.4942], ["N", 0.5, 0.0, 0.4942], ["N", 0.6667, 0.3333, 0.4942], ["N", 0.8333, 0.6667, 0.4942], ["N", 0.8333, 0.1667, 0.4942], ["Ga", 0.0, 0.5, 0.4553], ["Ga", 0.1667, 0.8333, 0.4553], ["Ga", 0.0, 0.0, 0.4553], ["Ga", 0.1667, 0.3333, 0.4553], ["Ga", 0.3333, 0.6667, 0.4553], ["Ga", 0.3333, 0.1667, 0.4553], ["Ga", 0.5, 0.5, 0.4553], ["Ga", 0.6667, 0.8333, 0.4553], ["Ga", 0.5, 0.0, 0.4553], ["Ga", 0.6667, 0.3333, 0.4553], ["Ga", 0.8333, 0.6667, 0.4553], ["Ga", 0.8333, 0.1667, 0.4553], ["N", 0.1667, 0.6667, 0.4425], ["N", 0.3333, 1.0, 0.4425], ["N", 0.1667, 0.1667, 0.4425], ["N", 0.3333, 0.5, 0.4425], ["N", 0.5, 0.8333, 0.4425], ["N", 0.5, 0.3333, 0.4425], ["N", 0.6667, 0.6667, 0.4425], ["N", 0.8333, 1.0, 0.4425], ["N", 0.6667, 0.1667, 0.4425], ["N", 0.8333, 0.5, 0.4425], ["N", 0.0, 0.8333, 0.4425], ["N", 1.0, 0.3333, 0.4425], ["Ga", 0.1667, 0.6667, 0.4035], ["Ga", 0.3333, 1.0, 0.4035], ["Ga", 0.1667, 0.1667, 0.4035], ["Ga", 0.3333, 0.5, 0.4035], ["Ga", 0.5, 0.8333, 0.4035], ["Ga", 0.5, 0.3333, 0.4035], ["Ga", 0.6667, 0.6667, 0.4035], ["Ga", 0.8333, 1.0, 0.4035], ["Ga", 0.6667, 0.1667, 0.4035], ["Ga", 0.8333, 0.5, 0.4035], ["Ga", 0.0, 0.8333, 0.4035], ["Ga", 1.0, 0.3333, 0.4035], ["N", 0.0, 0.5, 0.3908], ["N", 0.1667, 0.8333, 0.3908], ["N", 0.0, 0.0, 0.3908], ["N", 0.1667, 0.3333, 0.3908], ["N", 0.3333, 0.6667, 0.3908], ["N", 0.3333, 0.1667, 0.3908], ["N", 0.5, 0.5, 0.3908], ["N", 0.6667, 0.8333, 0.3908], ["N", 0.5, 0.0, 0.3908], ["N", 0.6667, 0.3333, 0.3908], ["N", 0.8333, 0.6667, 0.3908], ["N", 0.8333, 0.1667, 0.3908], ["Ga", 0.0, 0.5, 0.3518], ["Ga", 0.1667, 0.8333, 0.3518], ["Ga", 0.0, 0.0, 0.3518], ["Ga", 0.1667, 0.3333, 0.3518], ["Ga", 0.3333, 0.6667, 0.3518], ["Ga", 0.3333, 0.1667, 0.3518], ["Ga", 0.5, 0.5, 0.3518], ["Ga", 0.6667, 0.8333, 0.3518], ["Ga", 0.5, 0.0, 0.3518], ["Ga", 0.6667, 0.3333, 0.3518], ["Ga", 0.8333, 0.6667, 0.3518], ["Ga", 0.8333, 0.1667, 0.3518], ["N", 0.1667, 0.6667, 0.3391], ["N", 0.3333, 1.0, 0.3391], ["N", 0.1667, 0.1667, 0.3391], ["N", 0.3333, 0.5, 0.3391], ["N", 0.5, 0.8333, 0.3391], ["N", 0.5, 0.3333, 0.3391], ["N", 0.6667, 0.6667, 0.3391], ["N", 0.8333, 1.0, 0.3391], ["N", 0.6667, 0.1667, 0.3391], ["N", 0.8333, 0.5, 0.3391], ["N", 0.0, 0.8333, 0.3391], ["N", 1.0, 0.3333, 0.3391], ["H", 0.3333, 1.0, 0.3188], ["H", 0.1667, 0.1667, 0.3188], ["H", 0.3333, 0.5, 0.3188], ["H", 0.5, 0.8333, 0.3188], ["H", 0.6667, 0.6667, 0.3188], ["H", 0.6667, 0.1667, 0.3188], ["H", 0.8333, 0.5, 0.3188], ["H", 0.0, 0.8333, 0.3188], ["H", 1.0, 0.3333, 0.3188], ["Ga", 0.0035, 0.4988, 0.0007], ["Ga", 0.164, 0.8312, 0.0012], ["Ga", 0.9974, 0.9982, 0.9996], ["Ga", 0.1609, 0.3316, 0.9997], ["Ga", 0.3374, 0.6668, 1.0], ["Ga", 0.3353, 0.1677, 0.0063], ["Ga", 0.4988, 0.5062, 0.9951], ["Ga", 0.6703, 0.8386, 0.001], ["Ga", 0.4971, 0.9953, 0.9977], ["Ga", 0.675, 0.3406, 0.998], ["Ga", 0.8325, 0.6683, 0.0022], ["Ga", 0.8353, 0.1687, 0.9999], ["N", 0.1693, 0.6671, 0.0128], ["N", 0.3335, 0.9991, 0.0127], ["N", 0.166, 0.1652, 0.0121], ["N", 0.3323, 0.4957, 0.0119], ["N", 0.502, 0.8357, 0.0131], ["N", 0.5038, 0.3384, 0.0102], ["N", 0.6625, 0.6648, 0.0125], ["N", 0.8381, 0.0055, 0.0136], ["N", 0.6637, 0.1672, 0.011], ["N", 0.8368, 0.5029, 0.0131], ["N", 0.0002, 0.8354, 0.0142], ["N", 0.9987, 0.3327, 0.0143], ["Ga", 0.1671, 0.666, 0.0517], ["Ga", 0.3339, 0.9982, 0.0522], ["Ga", 0.1645, 0.1664, 0.052], ["Ga", 0.3338, 0.4994, 0.0509], ["Ga", 0.5003, 0.8338, 0.0516], ["Ga", 0.5032, 0.3372, 0.0512], ["Ga", 0.6652, 0.666, 0.0513], ["Ga", 0.834, 0.001, 0.0519], ["Ga", 0.6662, 0.1665, 0.0506], ["Ga", 0.8342, 0.5002, 0.0518], ["Ga", 0.0, 0.8339, 0.0523], ["Ga", 0.9996, 0.3331, 0.0522], ["N", 0.0, 0.5, 0.0645], ["N", 0.1667, 0.8333, 0.0645], ["N", 0.0, 0.0, 0.0645], ["N", 0.1667, 0.3333, 0.0645], ["N", 0.3333, 0.6667, 0.0645], ["N", 0.3333, 0.1667, 0.0645], ["N", 0.5, 0.5, 0.0645], ["N", 0.6667, 0.8333, 0.0645], ["N", 0.5, 0.0, 0.0645], ["N", 0.6667, 0.3333, 0.0645], ["N", 0.8333, 0.6667, 0.0645], ["N", 0.8333, 0.1667, 0.0645], ["Ga", 0.0, 0.5, 0.1034], ["Ga", 0.1667, 0.8333, 0.1034], ["Ga", 0.0, 0.0, 0.1034], ["Ga", 0.1667, 0.3333, 0.1034], ["Ga", 0.3333, 0.6667, 0.1034], ["Ga", 0.3333, 0.1667, 0.1034], ["Ga", 0.5, 0.5, 0.1034], ["Ga", 0.6667, 0.8333, 0.1034], ["Ga", 0.5, 0.0, 0.1034], ["Ga", 0.6667, 0.3333, 0.1034], ["Ga", 0.8333, 0.6667, 0.1034], ["Ga", 0.8333, 0.1667, 0.1034], ["N", 0.1667, 0.6667, 0.1162], ["N", 0.3333, 1.0, 0.1162], ["N", 0.1667, 0.1667, 0.1162], ["N", 0.3333, 0.5, 0.1162], ["N", 0.5, 0.8333, 0.1162], ["N", 0.5, 0.3333, 0.1162], ["N", 0.6667, 0.6667, 0.1162], ["N", 0.8333, 1.0, 0.1162], ["N", 0.6667, 0.1667, 0.1162], ["N", 0.8333, 0.5, 0.1162], ["N", 0.0, 0.8333, 0.1162], ["N", 1.0, 0.3333, 0.1162], ["Ga", 0.1667, 0.6667, 0.1551], ["Ga", 0.3333, 1.0, 0.1551], ["Ga", 0.1667, 0.1667, 0.1551], ["Ga", 0.3333, 0.5, 0.1551], ["Ga", 0.5, 0.8333, 0.1551], ["Ga", 0.5, 0.3333, 0.1551], ["Ga", 0.6667, 0.6667, 0.1551], ["Ga", 0.8333, 1.0, 0.1551], ["Ga", 0.6667, 0.1667, 0.1551], ["Ga", 0.8333, 0.5, 0.1551], ["Ga", 0.0, 0.8333, 0.1551], ["Ga", 1.0, 0.3333, 0.1551], ["N", 0.0, 0.5, 0.1679], ["N", 0.1667, 0.8333, 0.1679], ["N", 0.0, 0.0, 0.1679], ["N", 0.1667, 0.3333, 0.1679], ["N", 0.3333, 0.6667, 0.1679], ["N", 0.3333, 0.1667, 0.1679], ["N", 0.5, 0.5, 0.1679], ["N", 0.6667, 0.8333, 0.1679], ["N", 0.5, 0.0, 0.1679], ["N", 0.6667, 0.3333, 0.1679], ["N", 0.8333, 0.6667, 0.1679], ["N", 0.8333, 0.1667, 0.1679], ["Ga", 0.0, 0.5, 0.2069], ["Ga", 0.1667, 0.8333, 0.2069], ["Ga", 0.0, 0.0, 0.2069], ["Ga", 0.1667, 0.3333, 0.2069], ["Ga", 0.3333, 0.6667, 0.2069], ["Ga", 0.3333, 0.1667, 0.2069], ["Ga", 0.5, 0.5, 0.2069], ["Ga", 0.6667, 0.8333, 0.2069], ["Ga", 0.5, 0.0, 0.2069], ["Ga", 0.6667, 0.3333, 0.2069], ["Ga", 0.8333, 0.6667, 0.2069], ["Ga", 0.8333, 0.1667, 0.2069], ["N", 0.1667, 0.6667, 0.2196], ["N", 0.3333, 1.0, 0.2196], ["N", 0.1667, 0.1667, 0.2196], ["N", 0.3333, 0.5, 0.2196], ["N", 0.5, 0.8333, 0.2196], ["N", 0.5, 0.3333, 0.2196], ["N", 0.6667, 0.6667, 0.2196], ["N", 0.8333, 1.0, 0.2196], ["N", 0.6667, 0.1667, 0.2196], ["N", 0.8333, 0.5, 0.2196], ["N", 0.0, 0.8333, 0.2196], ["N", 1.0, 0.3333, 0.2196], ["H", 0.3333, 1.0, 0.2399], ["H", 0.1667, 0.1667, 0.2399], ["H", 0.3333, 0.5, 0.2399], ["H", 0.5, 0.8333, 0.2399], ["H", 0.6667, 0.6667, 0.2399], ["H", 0.6667, 0.1667, 0.2399], ["H", 0.8333, 0.5, 0.2399], ["H", 0.0, 0.8333, 0.2399], ["H", 1.0, 0.3333, 0.2399], ["O", 0.556, 0.7512, 0.8911], ["O", 0.1768, 0.7426, 0.6752], ["O", 0.4055, 0.5395, 0.8302], ["O", 0.8332, 0.3545, 0.8812], ["Be", 0.0569, 0.1119, 0.7402], ["O", 0.2734, 0.4742, 0.6566], ["Ca", 0.8145, 0.9994, 0.6268], ["O", 0.9953, 0.4691, 0.9642], ["O", 0.2709, 0.8321, 0.8115], ["Ca", 0.6705, 0.2185, 0.6634], ["O", 0.6679, 0.5963, 0.8375], ["O", 0.4428, 0.8527, 0.8442], ["Be", 0.3843, 0.4388, 0.6669], ["Be", 0.5102, 0.4874, 0.8304], ["O", 0.6231, 0.3729, 0.6885], ["Ca", 0.4915, 0.8671, 0.6266], ["O", 0.8599, 0.0978, 0.6827], ["Be", 0.4572, 0.2882, 0.7943], ["O", 0.35, 0.6685, 0.9642], ["O", 0.3468, 0.9606, 0.635], ["Ca", 0.2952, 0.3605, 0.7378], ["O", 0.7129, 0.3751, 0.9614], ["O", 0.1382, 0.8274, 0.9648], ["Ca", 0.1709, 0.7221, 0.6239], ["Be", 0.8702, 0.464, 0.9501], ["O", 0.1999, 0.0066, 0.6824], ["O", 0.8817, 0.5196, 0.9221], ["Be", 0.9905, 0.324, 0.9527], ["O", 0.5327, 0.2199, 0.7789], ["O", 0.514, 0.7729, 0.6695], ["Be", 0.876, 0.7332, 0.6582], ["Ca", 0.7413, 0.4311, 0.769], ["O", 0.6708, 0.7406, 0.7233], ["Ca", 0.2847, 0.7908, 0.9415], ["Ca", 0.3812, 0.9866, 0.7017], ["Be", 0.8127, 0.8193, 0.9539], ["O", 0.6542, 0.2936, 0.5944], ["O", 0.7855, 0.7961, 0.9236], ["O", 0.2701, 0.627, 0.9109], ["O", 0.494, 0.3454, 0.8229], ["Ca", 0.2946, 0.6308, 0.6893], ["O", 0.7852, 0.5709, 0.654], ["O", 0.8983, 0.3795, 0.652], ["Ca", 0.6686, 0.9191, 0.7008], ["O", 0.0476, 0.9733, 0.7497], ["Be", 0.5235, 0.6117, 0.7271], ["Ca", 0.9623, 0.5444, 0.6825], ["Ca", 0.6906, 0.4042, 0.8468], ["O", 0.3674, 0.1644, 0.5981], ["Ca", 0.069, 0.6216, 0.812], ["O", 0.6067, 0.0806, 0.7106], ["O", 0.2913, 0.8783, 0.7407], ["O", 0.3811, 0.6067, 0.7315], ["O", 0.1553, 0.2919, 0.5957], ["Be", 0.3559, 0.007, 0.605], ["Ca", 0.6533, 0.1589, 0.9429], ["Be", 0.0236, 0.8527, 0.6075], ["Ca", 0.614, 0.0807, 0.7608], ["O", 0.5178, 0.4595, 0.5963], ["O", 0.518, 0.4673, 0.7241], ["O", 0.6817, 0.4846, 0.8896], ["Ca", 0.2789, 0.4757, 0.9397], ["Ca", 0.8119, 0.8521, 0.758], ["O", 0.4988, 0.5178, 0.9582], ["Ca", 0.7398, 0.5914, 0.7074], ["Ca", 0.5513, 0.7532, 0.9345], ["Be", 0.6578, 0.1342, 0.6041], ["Be", 0.1122, 0.8431, 0.6699], ["Be", 0.4307, 0.8808, 0.8132], ["Be", 0.8576, 0.2568, 0.901], ["O", 0.1743, 0.5451, 0.7843], ["O", 0.6579, 0.8243, 0.5993], ["O", 0.9531, 0.7683, 0.6879], ["Be", 0.6044, 0.707, 0.664], ["O", 0.3318, 0.6753, 0.5997], ["O", 0.0138, 0.9946, 0.5967], ["O", 0.0642, 0.1469, 0.6393], ["O", 0.7662, 0.8001, 0.6563], ["O", 0.0636, 0.4375, 0.7048], ["Be", 0.2805, 0.7865, 0.8406], ["O", 0.5277, 0.8905, 0.7908], ["O", 0.8019, 0.0449, 0.7474], ["O", 0.8834, 0.7009, 0.5962], ["O", 0.018, 0.512, 0.5976], ["O", 0.6658, 0.0804, 0.6332], ["O", 0.742, 0.1061, 0.9074], ["Be", 0.757, 0.6156, 0.8114], ["Be", 0.2523, 0.1554, 0.6995], ["Be", 0.6213, 0.4457, 0.6599], ["O", 0.9835, 0.9586, 0.9626], ["O", 0.7084, 0.8625, 0.9657], ["O", 0.376, 0.1834, 0.7198], ["Be", 0.9046, 0.1859, 0.7604], ["Ca", 0.6224, 0.77, 0.8175], ["O", 0.1223, 0.1658, 0.7119], ["Ca", 0.9796, 0.9871, 0.6779], ["O", 0.7364, 0.6925, 0.7888], ["Ca", 0.3132, 0.1414, 0.6451], ["O", 0.1667, 0.6539, 0.854], ["O", 0.1207, 0.3092, 0.9641], ["Ca", 0.8223, 0.4748, 0.618], ["O", 0.062, 0.2386, 0.7583], ["Ca", 0.6867, 0.6567, 0.6168], ["Ca", 0.0607, 0.5329, 0.8943], ["O", 0.8403, 0.2856, 0.761], ["Ca", 0.6894, 0.5492, 0.9339], ["O", 0.1787, 0.877, 0.5942], ["O", 0.7607, 0.8957, 0.8492], ["Ca", 0.8951, 0.063, 0.9327], ["Ca", 0.044, 0.4709, 0.7477], ["Ca", 0.068, 0.8033, 0.7279], ["O", 0.8515, 0.7002, 0.9655], ["Ca", 0.3387, 0.4884, 0.6135], ["O", 0.0244, 0.8246, 0.6405], ["Be", 0.523, 0.3088, 0.6069], ["O", 0.9036, 0.5737, 0.7356], ["O", 0.3404, 0.3001, 0.6809], ["O", 0.4753, 0.9823, 0.9613], ["Be", 0.0947, 0.1441, 0.6095], ["Ca", 0.3677, 0.6394, 0.8681], ["O", 0.4991, 0.0139, 0.5925], ["O", 0.8327, 0.5274, 0.8105], ["Ca", 0.3028, 0.0804, 0.7605], ["O", 0.553, 0.3225, 0.6382], ["Be", 0.4859, 0.3324, 0.7055], ["Be", 0.0048, 0.8284, 0.9611], ["Ca", 0.7349, 0.729, 0.8773], ["Ca", 0.3477, 0.7389, 0.7643], ["Ca", 0.837, 0.2231, 0.7137], ["Be", 0.7893, 0.447, 0.8975], ["O", 0.5403, 0.5445, 0.66], ["O", 0.3354, 0.2906, 0.7786], ["O", 0.8119, 0.1603, 0.5934], ["O", 0.9915, 0.3161, 0.9193], ["Ca", 0.0859, 0.2906, 0.6764], ["Ca", 0.9868, 0.3216, 0.618], ["Ca", 0.2398, 0.396, 0.8006], ["Ca", 0.6406, 0.9597, 0.871], ["O", 0.8453, 0.185, 0.9634]]}, "structure_after_r2scan": {"lattice_angstrom": [[9.567, 5.524, 0.0], [-9.567, 5.524, 0.0], [0.0, 0.0, 50.22]], "sites_fractional": [["Ga", 0.0042, 0.5042, 0.5606], ["Ga", 0.1669, 0.8379, 0.5578], ["Ga", 0.0006, 0.9986, 0.5585], ["Ga", 0.1652, 0.3274, 0.5587], ["Ga", 0.3327, 0.6719, 0.5621], ["Ga", 0.3361, 0.165, 0.5597], ["Ga", 0.5033, 0.4932, 0.5589], ["Ga", 0.6632, 0.8326, 0.5609], ["Ga", 0.4997, 0.0, 0.5559], ["Ga", 0.6664, 0.3268, 0.5575], ["Ga", 0.8406, 0.6715, 0.5589], ["Ga", 0.8323, 0.1663, 0.557], ["N", 0.1683, 0.6697, 0.5467], ["N", 0.333, 0.0012, 0.5447], ["N", 0.1693, 0.1644, 0.5462], ["N", 0.3346, 0.5006, 0.5486], ["N", 0.4985, 0.8304, 0.5462], ["N", 0.5003, 0.3288, 0.5452], ["N", 0.668, 0.6662, 0.5473], ["N", 0.8327, 0.9972, 0.5465], ["N", 0.6675, 0.1648, 0.5437], ["N", 0.8344, 0.4998, 0.547], ["N", 0.0009, 0.8355, 0.5447], ["N", 0.0029, 0.336, 0.5464], ["Ga", 0.1673, 0.6671, 0.5077], ["Ga", 0.333, 0.0006, 0.5066], ["Ga", 0.1674, 0.1662, 0.5073], ["Ga", 0.3336, 0.5009, 0.5083], ["Ga", 0.4997, 0.8321, 0.5074], ["Ga", 0.4996, 0.3323, 0.5068], ["Ga", 0.6672, 0.6671, 0.5079], ["Ga", 0.8328, 0.9989, 0.5074], ["Ga", 0.6667, 0.1667, 0.506], ["Ga", 0.8339, 0.5002, 0.5077], ["Ga", 0.0001, 0.8337, 0.5066], ["Ga", 0.0006, 0.3344, 0.5074], ["N", 0.0, 0.5, 0.4942], ["N", 0.1667, 0.8333, 0.4942], ["N", 0.0, 0.0, 0.4942], ["N", 0.1667, 0.3333, 0.4942], ["N", 0.3333, 0.6667, 0.4942], ["N", 0.3333, 0.1667, 0.4942], ["N", 0.5, 0.5, 0.4942], ["N", 0.6667, 0.8333, 0.4942], ["N", 0.5, 0.0, 0.4942], ["N", 0.6667, 0.3333, 0.4942], ["N", 0.8333, 0.6667, 0.4942], ["N", 0.8333, 0.1667, 0.4942], ["Ga", 0.0, 0.5, 0.4553], ["Ga", 0.1667, 0.8333, 0.4553], ["Ga", 0.0, 0.0, 0.4553], ["Ga", 0.1667, 0.3333, 0.4553], ["Ga", 0.3333, 0.6667, 0.4553], ["Ga", 0.3333, 0.1667, 0.4553], ["Ga", 0.5, 0.5, 0.4553], ["Ga", 0.6667, 0.8333, 0.4553], ["Ga", 0.5, 0.0, 0.4553], ["Ga", 0.6667, 0.3333, 0.4553], ["Ga", 0.8333, 0.6667, 0.4553], ["Ga", 0.8333, 0.1667, 0.4553], ["N", 0.1667, 0.6667, 0.4425], ["N", 0.3333, 1.0, 0.4425], ["N", 0.1667, 0.1667, 0.4425], ["N", 0.3333, 0.5, 0.4425], ["N", 0.5, 0.8333, 0.4425], ["N", 0.5, 0.3333, 0.4425], ["N", 0.6667, 0.6667, 0.4425], ["N", 0.8333, 1.0, 0.4425], ["N", 0.6667, 0.1667, 0.4425], ["N", 0.8333, 0.5, 0.4425], ["N", 0.0, 0.8333, 0.4425], ["N", 1.0, 0.3333, 0.4425], ["Ga", 0.1667, 0.6667, 0.4035], ["Ga", 0.3333, 1.0, 0.4035], ["Ga", 0.1667, 0.1667, 0.4035], ["Ga", 0.3333, 0.5, 0.4035], ["Ga", 0.5, 0.8333, 0.4035], ["Ga", 0.5, 0.3333, 0.4035], ["Ga", 0.6667, 0.6667, 0.4035], ["Ga", 0.8333, 1.0, 0.4035], ["Ga", 0.6667, 0.1667, 0.4035], ["Ga", 0.8333, 0.5, 0.4035], ["Ga", 0.0, 0.8333, 0.4035], ["Ga", 1.0, 0.3333, 0.4035], ["N", 0.0, 0.5, 0.3908], ["N", 0.1667, 0.8333, 0.3908], ["N", 0.0, 0.0, 0.3908], ["N", 0.1667, 0.3333, 0.3908], ["N", 0.3333, 0.6667, 0.3908], ["N", 0.3333, 0.1667, 0.3908], ["N", 0.5, 0.5, 0.3908], ["N", 0.6667, 0.8333, 0.3908], ["N", 0.5, 0.0, 0.3908], ["N", 0.6667, 0.3333, 0.3908], ["N", 0.8333, 0.6667, 0.3908], ["N", 0.8333, 0.1667, 0.3908], ["Ga", 0.0, 0.5, 0.3518], ["Ga", 0.1667, 0.8333, 0.3518], ["Ga", 0.0, 0.0, 0.3518], ["Ga", 0.1667, 0.3333, 0.3518], ["Ga", 0.3333, 0.6667, 0.3518], ["Ga", 0.3333, 0.1667, 0.3518], ["Ga", 0.5, 0.5, 0.3518], ["Ga", 0.6667, 0.8333, 0.3518], ["Ga", 0.5, 0.0, 0.3518], ["Ga", 0.6667, 0.3333, 0.3518], ["Ga", 0.8333, 0.6667, 0.3518], ["Ga", 0.8333, 0.1667, 0.3518], ["N", 0.1667, 0.6667, 0.3391], ["N", 0.3333, 1.0, 0.3391], ["N", 0.1667, 0.1667, 0.3391], ["N", 0.3333, 0.5, 0.3391], ["N", 0.5, 0.8333, 0.3391], ["N", 0.5, 0.3333, 0.3391], ["N", 0.6667, 0.6667, 0.3391], ["N", 0.8333, 1.0, 0.3391], ["N", 0.6667, 0.1667, 0.3391], ["N", 0.8333, 0.5, 0.3391], ["N", 0.0, 0.8333, 0.3391], ["N", 1.0, 0.3333, 0.3391], ["H", 0.3333, 1.0, 0.3188], ["H", 0.1667, 0.1667, 0.3188], ["H", 0.3333, 0.5, 0.3188], ["H", 0.5, 0.8333, 0.3188], ["H", 0.6667, 0.6667, 0.3188], ["H", 0.6667, 0.1667, 0.3188], ["H", 0.8333, 0.5, 0.3188], ["H", 0.0, 0.8333, 0.3188], ["H", 1.0, 0.3333, 0.3188], ["Ga", 0.0012, 0.4991, 0.9998], ["Ga", 0.1624, 0.8315, 0.0012], ["Ga", 0.9956, 0.9988, 0.9997], ["Ga", 0.1595, 0.3334, 0.9983], ["Ga", 0.3386, 0.6671, 0.9993], ["Ga", 0.3338, 0.1675, 0.0062], ["Ga", 0.4963, 0.5014, 0.9959], ["Ga", 0.6687, 0.8364, 0.0017], ["Ga", 0.495, 0.9924, 0.9974], ["Ga", 0.6726, 0.3414, 0.9989], ["Ga", 0.83, 0.668, 0.0015], ["Ga", 0.8337, 0.1686, 0.0003], ["N", 0.1688, 0.6669, 0.0121], ["N", 0.3324, 0.9987, 0.0125], ["N", 0.1648, 0.1669, 0.0115], ["N", 0.3303, 0.4957, 0.0118], ["N", 0.5009, 0.8349, 0.0132], ["N", 0.502, 0.3365, 0.0114], ["N", 0.661, 0.663, 0.0128], ["N", 0.8368, 0.0053, 0.0138], ["N", 0.6613, 0.1662, 0.011], ["N", 0.8368, 0.5044, 0.013], ["N", 0.9981, 0.8351, 0.0139], ["N", 0.9984, 0.3343, 0.0138], ["Ga", 0.167, 0.6657, 0.0513], ["Ga", 0.3339, 0.9982, 0.0521], ["Ga", 0.1642, 0.167, 0.0518], ["Ga", 0.3332, 0.4994, 0.0507], ["Ga", 0.4999, 0.8335, 0.0516], ["Ga", 0.5028, 0.3367, 0.0515], ["Ga", 0.6652, 0.6656, 0.0514], ["Ga", 0.8339, 0.0011, 0.052], ["Ga", 0.6656, 0.1662, 0.0506], ["Ga", 0.8346, 0.5008, 0.0517], ["Ga", 0.9994, 0.8336, 0.0522], ["Ga", 0.9999, 0.3336, 0.0518], ["N", 0.0, 0.5, 0.0645], ["N", 0.1667, 0.8333, 0.0645], ["N", 0.0, 0.0, 0.0645], ["N", 0.1667, 0.3333, 0.0645], ["N", 0.3333, 0.6667, 0.0645], ["N", 0.3333, 0.1667, 0.0645], ["N", 0.5, 0.5, 0.0645], ["N", 0.6667, 0.8333, 0.0645], ["N", 0.5, 0.0, 0.0645], ["N", 0.6667, 0.3333, 0.0645], ["N", 0.8333, 0.6667, 0.0645], ["N", 0.8333, 0.1667, 0.0645], ["Ga", 0.0, 0.5, 0.1034], ["Ga", 0.1667, 0.8333, 0.1034], ["Ga", 0.0, 0.0, 0.1034], ["Ga", 0.1667, 0.3333, 0.1034], ["Ga", 0.3333, 0.6667, 0.1034], ["Ga", 0.3333, 0.1667, 0.1034], ["Ga", 0.5, 0.5, 0.1034], ["Ga", 0.6667, 0.8333, 0.1034], ["Ga", 0.5, 0.0, 0.1034], ["Ga", 0.6667, 0.3333, 0.1034], ["Ga", 0.8333, 0.6667, 0.1034], ["Ga", 0.8333, 0.1667, 0.1034], ["N", 0.1667, 0.6667, 0.1162], ["N", 0.3333, 1.0, 0.1162], ["N", 0.1667, 0.1667, 0.1162], ["N", 0.3333, 0.5, 0.1162], ["N", 0.5, 0.8333, 0.1162], ["N", 0.5, 0.3333, 0.1162], ["N", 0.6667, 0.6667, 0.1162], ["N", 0.8333, 1.0, 0.1162], ["N", 0.6667, 0.1667, 0.1162], ["N", 0.8333, 0.5, 0.1162], ["N", 0.0, 0.8333, 0.1162], ["N", 1.0, 0.3333, 0.1162], ["Ga", 0.1667, 0.6667, 0.1551], ["Ga", 0.3333, 1.0, 0.1551], ["Ga", 0.1667, 0.1667, 0.1551], ["Ga", 0.3333, 0.5, 0.1551], ["Ga", 0.5, 0.8333, 0.1551], ["Ga", 0.5, 0.3333, 0.1551], ["Ga", 0.6667, 0.6667, 0.1551], ["Ga", 0.8333, 1.0, 0.1551], ["Ga", 0.6667, 0.1667, 0.1551], ["Ga", 0.8333, 0.5, 0.1551], ["Ga", 0.0, 0.8333, 0.1551], ["Ga", 1.0, 0.3333, 0.1551], ["N", 0.0, 0.5, 0.1679], ["N", 0.1667, 0.8333, 0.1679], ["N", 0.0, 0.0, 0.1679], ["N", 0.1667, 0.3333, 0.1679], ["N", 0.3333, 0.6667, 0.1679], ["N", 0.3333, 0.1667, 0.1679], ["N", 0.5, 0.5, 0.1679], ["N", 0.6667, 0.8333, 0.1679], ["N", 0.5, 0.0, 0.1679], ["N", 0.6667, 0.3333, 0.1679], ["N", 0.8333, 0.6667, 0.1679], ["N", 0.8333, 0.1667, 0.1679], ["Ga", 0.0, 0.5, 0.2069], ["Ga", 0.1667, 0.8333, 0.2069], ["Ga", 0.0, 0.0, 0.2069], ["Ga", 0.1667, 0.3333, 0.2069], ["Ga", 0.3333, 0.6667, 0.2069], ["Ga", 0.3333, 0.1667, 0.2069], ["Ga", 0.5, 0.5, 0.2069], ["Ga", 0.6667, 0.8333, 0.2069], ["Ga", 0.5, 0.0, 0.2069], ["Ga", 0.6667, 0.3333, 0.2069], ["Ga", 0.8333, 0.6667, 0.2069], ["Ga", 0.8333, 0.1667, 0.2069], ["N", 0.1667, 0.6667, 0.2196], ["N", 0.3333, 1.0, 0.2196], ["N", 0.1667, 0.1667, 0.2196], ["N", 0.3333, 0.5, 0.2196], ["N", 0.5, 0.8333, 0.2196], ["N", 0.5, 0.3333, 0.2196], ["N", 0.6667, 0.6667, 0.2196], ["N", 0.8333, 1.0, 0.2196], ["N", 0.6667, 0.1667, 0.2196], ["N", 0.8333, 0.5, 0.2196], ["N", 0.0, 0.8333, 0.2196], ["N", 1.0, 0.3333, 0.2196], ["H", 0.3333, 1.0, 0.2399], ["H", 0.1667, 0.1667, 0.2399], ["H", 0.3333, 0.5, 0.2399], ["H", 0.5, 0.8333, 0.2399], ["H", 0.6667, 0.6667, 0.2399], ["H", 0.6667, 0.1667, 0.2399], ["H", 0.8333, 0.5, 0.2399], ["H", 0.0, 0.8333, 0.2399], ["H", 1.0, 0.3333, 0.2399], ["O", 0.5314, 0.767, 0.8923], ["O", 0.1557, 0.7478, 0.6747], ["O", 0.3855, 0.5738, 0.8308], ["O", 0.7814, 0.3192, 0.8837], ["Be", 0.0261, 0.1267, 0.735], ["O", 0.247, 0.4685, 0.6569], ["Ca", 0.8031, 0.997, 0.6236], ["O", 0.9871, 0.474, 0.9629], ["O", 0.2166, 0.8231, 0.8153], ["Ca", 0.6446, 0.2176, 0.6618], ["O", 0.6416, 0.6132, 0.8381], ["O", 0.3896, 0.8646, 0.8496], ["Be", 0.3636, 0.4393, 0.6659], ["Be", 0.4832, 0.5142, 0.8311], ["O", 0.6101, 0.3872, 0.6877], ["Ca", 0.483, 0.8716, 0.6258], ["O", 0.846, 0.0991, 0.6902], ["Be", 0.4154, 0.3061, 0.7939], ["O", 0.358, 0.6745, 0.9634], ["O", 0.3406, 0.9657, 0.6343], ["Ca", 0.2618, 0.3847, 0.7364], ["O", 0.7041, 0.3777, 0.9626], ["O", 0.1345, 0.8298, 0.9648], ["Ca", 0.1625, 0.7285, 0.6244], ["Be", 0.8561, 0.4664, 0.9501], ["O", 0.1796, 0.0123, 0.6812], ["O", 0.8543, 0.5079, 0.9214], ["Be", 0.9849, 0.3285, 0.9521], ["O", 0.4928, 0.2378, 0.7804], ["O", 0.4887, 0.7678, 0.6668], ["Be", 0.8582, 0.7396, 0.6573], ["Ca", 0.7068, 0.4437, 0.7687], ["O", 0.648, 0.7506, 0.7222], ["Ca", 0.2606, 0.7693, 0.9413], ["Ca", 0.3518, 0.9879, 0.7018], ["Be", 0.8085, 0.8222, 0.9532], ["O", 0.6495, 0.2968, 0.5942], ["O", 0.7819, 0.811, 0.9227], ["O", 0.2347, 0.608, 0.9113], ["O", 0.4479, 0.3674, 0.8226], ["Ca", 0.2701, 0.634, 0.6881], ["O", 0.7683, 0.5774, 0.6518], ["O", 0.888, 0.3817, 0.6526], ["Ca", 0.6371, 0.918, 0.6976], ["O", 0.0107, 0.9861, 0.7449], ["Be", 0.4987, 0.6259, 0.7256], ["Ca", 0.9372, 0.5489, 0.6829], ["Ca", 0.646, 0.4112, 0.846], ["O", 0.3622, 0.1659, 0.5972], ["Ca", 0.0283, 0.6117, 0.8132], ["O", 0.5763, 0.0822, 0.7007], ["O", 0.2625, 0.8943, 0.7428], ["O", 0.3625, 0.6312, 0.7315], ["O", 0.1508, 0.2951, 0.5958], ["Be", 0.3517, 0.0117, 0.6043], ["Ca", 0.6473, 0.1659, 0.9453], ["Be", 0.0144, 0.8549, 0.6069], ["Ca", 0.5716, 0.0893, 0.7699], ["O", 0.5109, 0.4596, 0.5953], ["O", 0.482, 0.4784, 0.7202], ["O", 0.6563, 0.4812, 0.8892], ["Ca", 0.2974, 0.4865, 0.9393], ["Ca", 0.7804, 0.8668, 0.7569], ["O", 0.4885, 0.4946, 0.9597], ["Ca", 0.7138, 0.6017, 0.7063], ["Ca", 0.5668, 0.828, 0.9339], ["Be", 0.6538, 0.1386, 0.6037], ["Be", 0.091, 0.8473, 0.6694], ["Be", 0.3765, 0.8798, 0.818], ["Be", 0.8217, 0.2319, 0.9026], ["O", 0.1419, 0.5467, 0.784], ["O", 0.6477, 0.8233, 0.5975], ["O", 0.932, 0.7728, 0.6869], ["Be", 0.5828, 0.7072, 0.6614], ["O", 0.3247, 0.6764, 0.5992], ["O", 0.0068, 0.9985, 0.5963], ["O", 0.0337, 0.1496, 0.6386], ["O", 0.7464, 0.8045, 0.6553], ["O", 0.0494, 0.4568, 0.7057], ["Be", 0.2261, 0.7813, 0.8445], ["O", 0.4781, 0.8958, 0.7963], ["O", 0.7318, 0.0395, 0.7536], ["O", 0.8766, 0.7037, 0.5954], ["O", 0.0116, 0.516, 0.5973], ["O", 0.6621, 0.0842, 0.6326], ["O", 0.713, 0.0794, 0.9115], ["Be", 0.7283, 0.6303, 0.8115], ["Be", 0.2405, 0.1686, 0.6977], ["Be", 0.6046, 0.4501, 0.6584], ["O", 0.9815, 0.9615, 0.9625], ["O", 0.7057, 0.8588, 0.9667], ["O", 0.3624, 0.192, 0.7183], ["Be", 0.8516, 0.1836, 0.7614], ["Ca", 0.5981, 0.7915, 0.817], ["O", 0.1189, 0.19, 0.7098], ["Ca", 0.963, 0.9963, 0.6778], ["O", 0.7081, 0.7088, 0.789], ["Ca", 0.3004, 0.1417, 0.6437], ["O", 0.1207, 0.6388, 0.856], ["O", 0.1218, 0.3214, 0.9623], ["Ca", 0.8159, 0.4782, 0.6179], ["O", 0.0013, 0.2371, 0.7512], ["Ca", 0.6774, 0.6575, 0.6155], ["Ca", 0.0255, 0.5074, 0.8949], ["O", 0.795, 0.2911, 0.7629], ["Ca", 0.6766, 0.5575, 0.9333], ["O", 0.1709, 0.8787, 0.5937], ["O", 0.7297, 0.916, 0.8497], ["Ca", 0.8997, 0.0709, 0.9334], ["Ca", 0.0048, 0.4678, 0.7481], ["Ca", 0.0374, 0.8098, 0.728], ["O", 0.8476, 0.7024, 0.9645], ["Ca", 0.3347, 0.4928, 0.6145], ["O", 0.0097, 0.8297, 0.6397], ["Be", 0.5149, 0.3108, 0.606], ["O", 0.8719, 0.5801, 0.7356], ["O", 0.3355, 0.3016, 0.678], ["O", 0.4755, 0.9736, 0.9607], ["Be", 0.0789, 0.1473, 0.6096], ["Ca", 0.3388, 0.6537, 0.8701], ["O", 0.4946, 0.0178, 0.5919], ["O", 0.795, 0.5341, 0.8105], ["Ca", 0.2706, 0.1021, 0.7578], ["O", 0.5404, 0.324, 0.6372], ["Be", 0.463, 0.3408, 0.7028], ["Be", 0.0011, 0.831, 0.9614], ["Ca", 0.7116, 0.75, 0.8773], ["Ca", 0.3146, 0.7484, 0.7653], ["Ca", 0.7852, 0.2165, 0.7161], ["Be", 0.754, 0.43, 0.8976], ["O", 0.5175, 0.5452, 0.656], ["O", 0.2964, 0.309, 0.7772], ["O", 0.8079, 0.1653, 0.5928], ["O", 0.9618, 0.3002, 0.9188], ["Ca", 0.044, 0.2987, 0.677], ["Ca", 0.9823, 0.327, 0.6184], ["Ca", 0.2239, 0.4193, 0.8034], ["Ca", 0.6064, 0.9756, 0.8716], ["O", 0.8436, 0.1878, 0.9641]]}, "definitions": "The barrier for holes is the channel's valence edge less the insulator's, and that for electrons is the insulator's conduction edge less the channel's. By our own rule, the glass's valence edge passes over one filled level for every 20 anions, which in oxides usually puts it 0.2 to 0.7 eV under the highest, and with nitrogen can put it further. Its conduction edge passes over up to as many empty levels that are spread over fewer than ten atoms.", "run_times": ["r²SCAN and HSE06 on the channel's crystal (4 atoms): 11 s on 16 vCPUs (Intel Xeon).", "melt, quench and vibrations of the glass with PET-MAD, 6 runs (126 atoms): 2,873 to 4,434 s each on 4 vCPUs (AMD EPYC).", "r²SCAN relaxation of the glass in the DFT code, 6 runs (126 atoms): 297 to 685 s each on 16 vCPUs (Intel Xeon).", "levels of the glass in the DFT code, once with HSE06 and twice with dielectric-dependent PBE0, 6 runs (126 atoms): 255 to 727 s each on 16 vCPUs (Intel Xeon).", "melt and quench of the insulator on the channel with PET-MAD, 10 runs (307 atoms): 1,385 to 1,849 s each on 16 vCPUs (AMD EPYC).", "r²SCAN relaxation of the stack in the DFT code, 10 runs (397 atoms): 502 to 1,401 s each on 16 vCPUs (Intel Xeon)."]}